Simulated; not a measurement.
{"formula": "La2GaN3", "space_group": "C2/c", "property": "vacancy", "of": {"defect": "La vacancy", "charge": 0}, "method": {"name": "r²SCAN supercell, relaxed in a fixed cell", "program": "dft", "known_error": "In 25 pure metals the vacancy's energy was 0.3 eV from the measured one on average and up to 1.1 eV off, and five vacancies other than O's in compounds with a gap were 0.2 to 1.1 eV too low; no alloy or metallic compound was checked, and of magnetic compounds only two oxides, whose O vacancies were 0.3 and 0.9 eV too high."}, "notes": ["Only the neutral defect was calculated, though in a crystal with a gap a charged one may cost less.", "An element's sites are numbered in the order in which the structure lists them.", "The remaining notes are on the crystal's structure and ground state.", "The gap in r²SCAN is typically 20 to 30% too narrow, by our tests."], "structure": {"cell": {"a": 5.714, "b": 10.932, "c": 11.993, "beta": 93.48}, "sites": [["La", "8f", 0.2391, 0.1053, 0.4252], ["La", "8f", 0.2395, 0.2068, 0.8491], ["Ga", "8f", 0.2308, 0.4985, 0.3372], ["N", "4e", 0, 0.5982, 0.25], ["N", "4e", 0, 0.9926, 0.25], ["N", "8f", 0.1741, 0.3229, 0.3703], ["N", "8f", 0.2176, 0.1005, 0.0286]], "relaxed_in": "r²SCAN", "starting_structure": "a calculated one from the Materials Project"}, "values": {"formation_energy_with_its_atom_put_in_its_element_eV": null, "element_as": null, "change_of_net_moment_muB": null}, "ground_state": {"method": "r²SCAN", "program": "dft", "energy_above_hull_meV_per_atom": 0, "magnetic_order": "none"}, "notes_on_the_results": {"notes": ["Its energy isn't settled. One La lies 7.5 Å away, about as far as the supercell reaches, yet its bond to one N, which is 5.6 Å from the defect, goes from 2.80 to 3.20 Å. So the distortion may be that of the defect and its copies together, and a lone one's may differ. In a supercell of 72 atoms that repeats every 10.2 Å, the calculation gave 6.94 eV for the vacancy on La2, against double hcp La (space group P6_3/mmc). The cell's net moment changed by 1.00 μB. A lone vacancy's energy in this crystal may be very different, so nothing here counts as a value. A learned potential (PET-OMat) gave DFT its first guess. 16 further starting structures for DFT had a new bond between two of the vacancy's anions, or one anion moved into the empty site. Those gave no clearly lower form."]}, "run_times": {"this_property": ["The learned potential PET-OMat, relaxations of a supercell with a vacancy (71 atoms, 2 defect positions): 1.8 min on 16 vCPUs (Intel Xeon).", "r²SCAN relaxation in a fixed cell, 45 runs (9 k-points): from 38 s (71 atoms, 5 steps) to 4.2 min (71 atoms, spin-polarised, 8 steps) on 16 vCPUs, summing to 80 min.", "r²SCAN single point, 51 runs (71 atoms, spin-polarised): from 33 s to 1.7 min (both of those: 9 k-points) on 16 vCPUs, summing to 49 min.", "r²SCAN single point (24 atoms, 27 k-points): 21 s on 4 vCPUs (AMD EPYC 9R45).", "r²SCAN single point (24 atoms, 54 k-points): 16 s on 16 vCPUs (Intel Xeon).", "Together these used 35 vCPU-hours.", "Its runs, timed or not, include those on the perfect crystal, but not any shared ones behind its element's energy."]}}